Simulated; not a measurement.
{"formula": "Al2AmSe4", "space_group": "Cccm", "property": "magnetocrystalline anisotropy and orbital moments", "method": {"name": "r²SCAN with spin–orbit coupling, in the projected form, self-consistently", "program": "dft", "known_error": "On insulators with first-row d³ or high-spin d⁵ ions in our tests, it missed the measured anisotropy by up to 0.35 meV per magnetic atom. On eight of those in the DFT code, second variation missed by up to 0.13 meV, which was half of that crystal's measured value, and gave the wrong sign for one with a tiny anisotropy. r²SCAN has no unique form for spins that can tilt. On 60 random magnets with small cells, in the DFT code but with older PAW data and coarser k-meshes, the spin–orbit part in its multicollinear form, which we trust less, differed from the projected form's by a median of 21%, and had the other sign for 6."}, "notes": ["The anisotropy is for 0 K, and includes the dipolar energy.", "The remaining notes are on the crystal's structure and ground state.", "Nearly all the compounds of Am from which the hull is built are copies of like elements' compounds, so a missing competing phase is likelier than usual.", "A partly filled 5f shell has several states in r²SCAN, and a calculation can end in one that is up to 0.1 eV per atom above the lowest, with another gap and another ranking of the magnetic orders. In our tests against measurement, r²SCAN bound trivalent americium too weakly, by about 0.8 eV for each Am atom, and tetravalent by 0.4. So it can make americium divalent where it really isn't.", "The ground state's moments on americium are the spins alone, without the orbital moments that spin–orbit coupling brings. In trivalent americium, the usual kind, the orbital moment cancels the spin, so americium may really have no moment.", "r²SCAN puts the filled 5f levels of americium too high and the empty ones too low, so the real gap may be much wider than r²SCAN's.", "With spin–orbit coupling a gap in r²SCAN+rVV10 is usually too narrow, so it needn't be nearer the real one than the gap without.", "r²SCAN+rVV10 can choose the wrong magnetic order, or give one to a crystal that really has none."], "caution": "The crystal's structure or ground state is in some doubt; see the notes after the results.", "values": {"anisotropy_constant_MJ_per_m3": 3.86, "anisotropy_energy_meV_per_magnetic_atom": 4.3, "easy_axis": "a", "hard_axis": "c", "direction_is_clear_of_the_known_error": true}, "structure": {"cell": {"a": 6.214, "b": 10.717, "c": 10.762}, "sites": [["Al", "8l", 0.0011, 0.2591, 0], ["Am", "4a", 0, 0, 0.25], ["Se", "8k", 0.25, 0.25, 0.1701], ["Se", "8l", 0.2365, 0.9199, 0]], "relaxed_in": "r²SCAN+rVV10", "starting_structure": "a guess, made by putting other elements into another crystal's structure, with its cell estimated from like compounds, by learned potentials and a fit to DFT's volumes"}, "ground_state": {"method": "r²SCAN+rVV10", "program": "dft", "energy_above_hull_meV_per_atom": 0, "magnetic_order": "ferromagnetic"}, "notes_on_the_results": {"notes": ["The anisotropy is from self-consistent runs with spin–orbit coupling, which is too strong in a 5f shell for second variation. In r²SCAN, without the coupling, the spin moments within atomic spheres are Am 6.69 μB. Without spin–orbit coupling, and on a rough k-mesh, the gap is about 1.1 eV. With the coupling, the narrowest in the self-consistent runs is 0.51 eV.", "The easiest direction is a. Spins along b cost 4.31 meV per magnetic atom more, and along c, the hardest, 5.18. The barrier between the first two is K = 3.86 MJ/m³, to within about 0.01 from the k-points.", "The half-filled 5f shell's orbital moment isn't found here, so no magnetisation, anisotropy field or hardness is given. None of our tests had such a shell.", "The dipolar part is summed over the spin density of the run without spin–orbit coupling. It leaves out each atom's field on itself, taking an atom to be all the points that lie nearest to it.", "In its projected form, r²SCAN sees the spin density only along the direction that is being tested, so a tilt of the spins away from that direction has no exchange field.", "The finest k-mesh has 108 points, with a smearing of 0.05 eV. The directions are compared by their free energies at that smearing. The PAW data and the cutoff, of 594 eV, are the defaults of the DFT code.", "The remaining notes are on the crystal's structure and ground state.", "One compound that might be among its lowest competing phases, Al₅Am₉Se₂₁ (structure by analogy, space group R3, with 70 atoms in its primitive cell), went uncalculated, so the energy above the hull may be too low."]}, "run_times": {"this_property": ["r²SCAN single point (14 atoms, 32 k-points, spin-polarised): 2.9 min on 16 vCPUs (Intel Xeon).", "NumPy and SciPy, dipolar sum over the spin density: 20 s on 16 vCPUs (Intel Xeon).", "r²SCAN single point with force-theorem magnetic anisotropy, continued from the converged state (14 atoms, 32 k-points, spin-polarised): 4.0 min on 16 vCPUs (Intel Xeon).", "r²SCAN+SOC single point, 6 runs (14 atoms, non-collinear): from 44 s (32 k-points) to 1.9 min (108 k-points) on 16 vCPUs (Intel Xeon), summing to 8.2 min.", "Together these used 4.1 vCPU-hours."]}}